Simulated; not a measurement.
{"formula": "Ba2Lu2O5", "space_group": "Ima2", "property": "electric field gradients and quadrupole couplings", "method": {"name": "r²SCAN", "program": "dft", "known_error": "In our tests on 74 crystals, 83 quadrupole couplings of various elements lay typically 10% from the measured ones, and within 25% four times in five, though small ones can be far off."}, "notes": ["The gradients are for atoms at rest. Vzz is the tensor's principal value of largest size. A coupling is the size of eQVzz/h, for the isotope's tabulated quadrupole moment Q (Stone, IAEA, INDC(NDS)-0833, 2021). A site's number counts its element's sites in the structure's order.", "Spin–orbit coupling is left out, which can move the gradients at and beside Lu. In our tests it moved some heavy elements' by next to nothing, and Bi's in Bi₂Se₃ by over half.", "The remaining notes are on the crystal's structure and ground state.", "The gap in r²SCAN is typically 20 to 30% too narrow, by our tests."], "caution": "The crystal's structure or ground state is in some doubt; see the notes after the results.", "values": {"sites": {"Ba": {"Vzz_1e21_V_per_m2": 7.43, "asymmetry": 0.76, "isotope": "137Ba", "quadrupole_coupling_size_MHz": 42.4, "highest_NQR_line_MHz": 23.2}, "Lu1": {"Vzz_1e21_V_per_m2": 20.3, "asymmetry": 0.43, "isotope": "175Lu", "quadrupole_coupling_size_MHz": 1715, "highest_NQR_line_MHz": 360}, "Lu2": {"Vzz_1e21_V_per_m2": -26.4, "asymmetry": 0.35, "isotope": "175Lu", "quadrupole_coupling_size_MHz": 2225, "highest_NQR_line_MHz": 471}, "O1": {"Vzz_1e21_V_per_m2": 1.59, "asymmetry": 0.61, "Vzz_axis": "at 56° to its shortest bond (to Lu)", "isotope": "17O", "quadrupole_coupling_size_MHz": 0.986, "highest_NQR_line_MHz": 0.279}, "O2": {"Vzz_1e21_V_per_m2": -1.76, "asymmetry": 0.27, "Vzz_axis": "at 13° to its shortest bond (to Lu)", "isotope": "17O", "quadrupole_coupling_size_MHz": 1.09, "highest_NQR_line_MHz": 0.323}, "O3": {"Vzz_1e21_V_per_m2": -2.49, "asymmetry": 0.45, "Vzz_axis": "at 26° to its shortest bond (to Lu)", "isotope": "17O", "quadrupole_coupling_size_MHz": 1.54, "highest_NQR_line_MHz": 0.447}}}, "structure": {"cell": {"a": 16.55, "b": 6.312, "c": 6.132}, "sites": [["Ba", "8c", 0.1071, 0.0222, 0], ["Lu", "4a", 0, 0, 0.4933], ["Lu", "4b", 0.25, 0.5691, 0.0316], ["O", "4b", 0.25, 0.6412, 0.3651], ["O", "8c", 0.0113, 0.7456, 0.2461], ["O", "8c", 0.1373, 0.0642, 0.4721]], "relaxed_in": "r²SCAN", "starting_structure": "a calculated one from the Open Quantum Materials Database"}, "ground_state": {"method": "r²SCAN", "program": "dft", "energy_above_hull_meV_per_atom": 36, "magnetic_order": "none"}, "notes_on_the_results": {"notes": ["By Löwdin's projections, O1's p orbital along the axis of Vzz holds 1.65 electrons, and the two across it 1.66 each on average; O2's p orbital along the axis of Vzz holds 1.69 electrons, and the two across it 1.65 each on average; O3's p orbital along the axis of Vzz holds 1.68 electrons, and the two across it 1.65 each on average. These counts move charge from anions to cations, so they compare only between sites with like neighbours, and to about 0.03 electron. In our tests an imbalance of under 0.2 electron followed the gradient poorly.", "The remaining notes are on the crystal's structure and ground state.", "Another structure of this formula, one built by analogy in space group Pbam, lies 6 meV per atom below the crystal."]}, "run_times": {"this_property": ["r²SCAN single point with electric field gradients (18 atoms, 120 k-points): 35 s on 4 vCPUs (AMD EPYC).", "r²SCAN single point (18 atoms, 120 k-points): 55 s on 4 vCPUs (AMD EPYC).", "Together these used 6.0 vCPU-minutes."]}}